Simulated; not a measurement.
{"formula": "Ni5Pt4", "space_group": "I4/mmm", "property": "magnetic moments under pressure", "method": {"name": "r²SCAN, from cells of slightly less and more volume with the shape and atoms relaxed, at 0 K", "program": "dft", "known_error": "In our tests of r²SCAN on three strongly magnetic metals, the net moment's fall with pressure was within 12% of the measured one in two of them, but three times too small in YFe₂, and in 29 crystals whose d ln m/d ln V was 1 or more, another meta-GGA found no magnetic order in half, and typically differed by a factor of two in the rest."}, "notes": ["The values leave out spin–orbit coupling.", "The remaining notes are on the crystal's structure and ground state.", "r²SCAN can give a metal moments that are too large, or that the real one lacks, and can choose the wrong order."], "caution": "Some of these results are doubtful; see the notes after them.", "values": {"log_moment_slope_with_log_volume": 0.87, "hydrostatic_bulk_modulus_GPa": 232}, "structure": {"cell": {"a": 7.851, "c": 3.755}, "sites": [["Ni", "2a", 0, 0, 0], ["Ni", "8h", 0.3383, 0.3383, 0], ["Pt", "8i", 0.3196, 0, 0]], "relaxed_in": "r²SCAN", "starting_structure": "a calculated one from the Alexandria database"}, "ground_state": {"method": "r²SCAN", "program": "dft", "energy_above_hull_meV_per_atom": 24, "magnetic_order": "ferromagnetic"}, "notes_on_the_results": {"notes": ["With 2% less and more volume (steps of 0.02 in ln V), and the shape and atoms relaxed, in the same magnetic order, the pressure changes by +4.87 and −4.40 GPa, which is a bulk modulus of 232 GPa. Each 1% of volume changes a by 0.36% and c by 0.28%.", "The integral of the spin density's size, which is 0.75 μB per atom, changes by −1.85% when squeezed and by +1.65% when stretched, so d ln m/d ln V is 0.87. The net moment changes by −0.098 and +0.085 μB per formula unit.", "Its elastic constants didn't settle whether the structure is mechanically stable, and these results are for it with its symmetry kept."]}, "run_times": {"this_property": ["r²SCAN relaxation in a fixed cell, 5 runs (9 atoms, 1,029 k-points, spin-polarised): from 20 s (1 step) to 32 s (4 steps) on 16 vCPUs (AMD EPYC), summing to 2.2 min."]}}